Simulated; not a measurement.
{"formula": "CaInMo2O8", "space_group": "I-4", "property": "magnetic ground state among collinear orders", "method": {"name": "r²SCAN+U (U = 2.7 eV on Mo)", "program": "dft", "known_error": "On oxides and halides with a U in our tests, it told rightly whether a magnet has a net moment or is an antiferromagnet in 158 of 184, missed measured ordered moments by 0.3 μB on average, and gave an order to 10 of 11 that really have none. Its competing phases and elements may have used any of our builds. Put on one zero, their energies agreed within 0.13 meV per atom in nine of ten, but about one magnetic run in fifty ended in another state."}, "notes": ["The moments are spins alone, and a site's is that within a sphere whose radius is about 0.4 of its atom's shortest bond. That holds only a third to three quarters of a 4d or 5d ion's spin.", "A label such as Mo2 counts that element's sites, in the structure's order.", "The gap in r²SCAN+U may be too narrow, but a U on Mo or W can also open a gap in a crystal that is really a metal.", "A U can give moments to a compound with one d electron that really has none, as it does the metal SrVO₃, and VO₂, whose ions really pair."], "caution": "Some of these results are doubtful; see the notes after them.", "values": {"magnetic_order": "antiferromagnetic", "kind_of_order_is_decided_in_this_method": true, "net_moment_μB_per_formula_unit": 0.0, "site_moments_μB": {"Mo2": [0.44, -0.44]}, "list_of_orders": [{"order": "the ground state's order (spins opposed in all of the Mo2–Mo2 pairs at 5.09 Å and half at 6.67 Å)", "energy_meV_per_magnetic_atom": -16.3}, {"order": "spins opposed in half of the Mo2–Mo2 pairs at 5.09 Å and half at 6.67 Å", "energy_meV_per_magnetic_atom": -8.9}, {"order": "parallel spins", "energy_meV_per_magnetic_atom": 0}, {"order": "spins opposed in none of the Mo2–Mo2 pairs at 5.09 Å and all at 6.67 Å", "energy_meV_per_magnetic_atom": 0.6}]}, "structure": {"cell": {"a": 5.094, "c": 11.222}, "sites": [["Ca", "2a", 0, 0, 0], ["In", "2c", 0, 0.5, 0.25], ["Mo", "2b", 0, 0, 0.5], ["Mo", "2d", 0, 0.5, 0.75], ["O", "8g", 0.1682, 0.2413, 0.4142], ["O", "8g", 0.186, 0.7572, 0.8302]], "relaxed_in": "r²SCAN+U (U = 2.7 eV on Mo)", "starting_structure": "a calculated one from the Alexandria database"}, "ground_state": {"method": "r²SCAN+U", "program": "dft", "energy_above_hull_meV_per_atom": 60}, "notes_on_the_results": {"notes": ["By their coarse meshes of k-points, the list's energies can be several meV off.", "In a separate calculation of its elastic constants at 0 K, a strain lowered the structure's energy, so it came out mechanically unstable. These values are for it undistorted.", "Spins are opposed in all of the Mo2–Mo2 pairs at 5.09 Å and in half at 6.67 Å. The spins form alternating (110) layers, 3.6 Å apart.", "This is the lowest state found from five collinear starts. The list's distances and energies, per magnetic atom, are from rougher runs with fewer k-points, on the structure relaxed from parallel spins. With the two compared states relaxed and with the full k-points, this state lies 16.9 meV per magnetic atom below parallel spins. The list leaves out the state without moments, which lies at +474. The atoms that count as magnetic here are half of the Mo.", "The electrons with a U may settle in several states, and this is the lowest that a search found in this cell."]}}